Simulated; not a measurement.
{"formula": "YCu3Mn4O12", "space_group": "Im-3", "property": "surface energy and work function", "of": {"face": "(1 1 0)", "terminations": ["2 O, with O at 0.30 Å beneath it as cut", "2 O, with O at 0.91 Å beneath it as cut"]}, "method": {"name": "r²SCAN on a slab", "program": "dft", "known_error": "In our r²SCAN tests on four faces of Fe and Ni, work functions were 0.25 to 1.0 eV too low, and Fe's mean surface energy matched measurement; other magnets' are untested."}, "notes": ["The slab was started in the crystal's magnetic order, and no other was tried at the face.", "The surface stress is rough: in our test on one face of a metal, it went from 0.8 to 1.9 N/m with the mesh and the thickness.", "The moments are sizes, for each element's outermost atoms, however deep those lie. Each is within a sphere whose radius is about 0.4 of its atom's shortest bond, so a change in that bond at the face changes the value by that alone.", "The cut breaks 10.8 Mn–O (1.91 Å), 8.1 Y–O (2.51 Å) and 2.7 Cu–O (1.95 Å) bonds per nm², besides 8.1 Cu–O (2.75 Å) contacts, for the two new faces together.", "The slab's two sides differ, so its energy and stress are their means, and any pair of numbers is in the order of the terminations.", "The slab's atoms weren't shaken in DFT, so any distortion that orders the orbitals at the face may have been missed. In our tests with a U on six faces whose ions have a choice of orbitals, shaking lowered two surface energies, by 12 and 23%.", "The slab is bare and stoichiometric. A learned potential (PET-OMat) chose its cut and starting positions, from which r²SCAN relaxed it, with its middle held. A reconstruction may have been missed, and no other thickness was tried.", "The remaining notes are on the crystal's structure and ground state.", "r²SCAN binds monovalent Cu in oxides too weakly against divalent Cu and the metal, by about 0.1 eV for each Cu atom in our test against measurement. So it makes Cu₂O unstable against CuO and Cu, though the real one is stable.", "Without a U, r²SCAN can turn an insulating oxide or halide with moments into a metal.", "r²SCAN can give a metal moments that are too large, or that the real one lacks, and can choose the wrong order."], "caution": "Some of these results are doubtful; see the notes after them.", "values": {"mean_surface_energy_J_per_m2": 1.48, "work_function_eV": [5.89, 6.1], "mean_tensile_surface_stress_averaged_over_directions_N_per_m": 2.6, "outer_atoms_move_out_from_slab_middle_A": [{"O": -0.04}, {"O": -0.2}], "moment_within_spheres_of_topmost_atoms_μB": [{"Cu": 0.14, "Mn": 2.94}, {"Cu": {"least": 0.05, "greatest": 0.59}, "Mn": 2.89}], "their_moment_within_spheres_in_the_crystal_μB": [{"Cu": 0.61, "Mn": 2.71}, {"Cu": 0.61, "Mn": 2.71}]}, "structure": {"cell": {"a": 7.234}, "sites": [["Y", "2a", 0, 0, 0], ["Cu", "6b", 0, 0.5, 0.5], ["Mn", "8c", 0.25, 0.25, 0.25], ["O", "24g", 0, 0.178, 0.298]], "relaxed_in": "r²SCAN", "starting_structure": "a measured one from the Crystallography Open Database", "slab": {"atoms": 40, "thickness_A": 10.2, "surface_cell": {"a": 6.26, "b": 6.26, "gamma": 109.5}}}, "ground_state": {"method": "r²SCAN", "program": "dft", "energy_above_hull_meV_per_atom": 4, "magnetic_order": "ferrimagnetic"}, "notes_on_the_results": {"notes": ["In r²SCAN+U (U = 1.7 eV on Mn) the crystal is a metal. Here it's relaxed and cut without the U, which our slabs keep only for closed shells, or for magnets with a clear gap. The slab's d or f electrons may still have settled in other orbitals than the crystal's, which isn't checked directly."]}, "run_times": {"this_property": ["The learned potential PET-OMat, first guess at the structure, which DFT may not use (20 atoms): 10 s on 4 vCPUs (AMD EPYC).", "The learned potential PET-OMat, screening and relaxations of candidate slabs, 4 runs: from 78 s (at most 96 atoms, 1 face) to 2.5 min (at most 140 atoms, 4 faces) on 16 vCPUs (AMD EPYC), summing to 7.5 min.", "r²SCAN relaxation in a fixed cell, 3 runs (spin-polarised, cell with vacuum): from 2.1 min (40 atoms, 36 k-points, 7 steps) to 12 min (80 atoms, 24 k-points, 12 steps) on 16 vCPUs (AMD EPYC), summing to 21 min.", "r²SCAN single point, 6 runs (spin-polarised): from 2.3 min (20 atoms, 1,053 k-points) to 10 min (80 atoms, 54 k-points, cell with vacuum) on 16 vCPUs (AMD EPYC), summing to 26 min.", "Together these used 15 vCPU-hours.", "These runs were for 3 cuts of its faces together."]}}